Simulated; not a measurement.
{"material": "amorphous SiO₂/largely crystalline HfO₂ with an oxide layer of 50% B and 50% Ca, at 10.9×10¹⁴ cations/cm²", "family": "thinner and thicker dipole layers between amorphous silica and largely crystalline hafnia", "design": {"dopant": "B", "codopant": "Ca", "share": 50, "cations": 12}, "added_cations_1e14_per_cm2": {"B": 5.44, "Ca": 5.44}, "method": "Learned potentials made this structure. NEP89 quenched the two films, and PET-MAD relaxed them, and then, with every mass set to 25 u, melted the middle of the stack at 5000 K, held it at 3200 K for 4.5 ps, cooled it to 1400 K in 9 ps and then to 100 K, and relaxed it. r²SCAN at 500 eV (PAW, Γ point, dipole correction) then relaxed it for up to 12 steps, towards 0.12 eV/Å. Atoms tagged 0 stayed where the potentials put them, and those tagged 2 moved as one body. The undoped stacks' and crystalline oxides' values were calculated beforehand in the DFT code, with the same PAW files. A threshold shift is the vacuum step of a blank, which is the same stack with a layer of HfO₂, less this stack's. The blank's layer has as many cations as this one. What HSE06 adds to the blank is taken from a blank with eight. No cell was tested for whether bonds still join the silica to the hafnia.", "check_against_measurements": "At this dose the method failed its check. With La, Al and Y, mean shifts from the blank were 0.37 V off, where predicting no shift gives 0.29, though the three came out in the measured order. From the stack with no layer, which wasn't the check's zero, they were 0.20 V off. The measured values were interpolated or scaled from other doses, and the other elements and quantities are unchecked at this one. No measured shift was compared for B. No measured shift was compared for Ca.", "limits": "There is no silicon channel, gate metal or fixed charge, and the layer was put at the interface by hand. The potentials have no explicit long-range electrostatics. PET-MAD's energies favour large dipoles more than r²SCAN's do, so it probably exaggerates differences between layers. The slab's free faces can set its gap. The melt's height is fixed by an assumed volume for each oxide, which the added thickness mostly repeats.", "note": "This is one small glass. Its step scatters from glass to glass by 0.6 to 1.2 V, depending on the layer, so only the mean of many is a prediction. A state's shares are as the DFT code divides it among the atoms, and another division would give other shares.", "zero_of_the_shifts": "The blank only adds HfO₂ to HfO₂, which should shift nothing, yet its vacuum step lies 0.41 ± 0.05 V from that of the stack with no layer, for an unknown cause. So the zero of these shifts is unsure by about that much, and those from the blank were mostly more negative than the measured ones.", "threshold_shift_of_all_cells_V": {"mean": -0.853, "standard_error": 0.074, "cells": 128, "mean_from_the_stack_with_no_layer": -0.443}, "r2SCAN": {"vacuum_step_hafnia_less_silica_eV": -0.343, "slab_gap_eV": 4.059, "highest_filled_state_shares": {"O": 0.94, "Si": 0.0, "Hf": 0.01, "Ca": 0.02, "B": 0.03}, "lowest_empty_state_shares": {"O": 0.5, "Si": 0.06, "Hf": 0.32, "Ca": 0.1, "B": 0.02}, "threshold_shift_V": -1.125, "largest_force_left_eV_per_angstrom": 0.082, "dopants": {"B": {"effective_coordination_number": 2.94, "oxygen_bond_angstrom": 1.373, "share_of_its_oxygens_on_Si": 0.19, "share_of_its_oxygens_on_Hf": 0.31}, "Ca": {"effective_coordination_number": 4.94, "oxygen_bond_angstrom": 2.353, "share_of_its_oxygens_on_Si": 0.41, "share_of_its_oxygens_on_Hf": 0.32}}, "Si_O_Si_bridges": 44, "oxygens_on_one_Si": 8, "O_O_bonds": 0}, "structure_from_the_learned_potentials": {"cell_angstrom": [10.5, 10.5, 30.0], "elements": "O O Si O O O O O O O Si O O O Si Si O O Si Si O O Si Si O O Si O Si Si O Si Si Si Si Si O Si Si O Si O Si O O O O O Si O O O O O O Si O O O O O O O Si O O Si O O O O O O Hf Hf Hf O O O Hf O O O O O Hf O O O Hf Hf Hf O O O Hf O O O O O Hf O O O O O O O Hf O O O O Hf O Hf O O Hf Hf O O O Hf O O O O O Hf O Hf Hf Hf Hf O Hf O O O Hf O Hf Ca O Ca O O O B O O O B O B O O Ca B B O Ca Ca O O O O Ca B", "tags": "101000101101001011110110100000111000111111111010111100001000001000010111221122212111221111121222212112122121221211111212211122222221111211122221111111111111111111111111111", "positions_angstrom": [[8.579, 8.669, 10.259], [10.096, 2.97, 6.264], [1.18, 9.736, 11.456], [10.276, 7.886, 8.387], [8.275, 9.634, 7.743], [0.673, 5.413, 7.505], [8.032, 4.088, 10.679], [6.567, 9.819, 5.598], [1.116, 6.4, 9.976], [9.204, 7.846, 17.251], [7.968, 6.648, 6.612], [2.647, 9.058, 11.785], [10.433, 0.871, 7.808], [6.603, 4.826, 8.605], [6.417, 7.212, 12.281], [10.237, 1.318, 6.253], [2.837, 4.172, 10.339], [8.646, 0.057, 17.195], [9.768, 1.258, 12.291], [0.414, 5.717, 11.267], [8.426, 7.992, 5.757], [3.872, 2.019, 11.341], [4.871, 3.061, 12.145], [3.906, 7.888, 8.163], [1.628, 5.573, 12.377], [9.047, 0.356, 5.629], [1.273, 0.52, 8.639], [5.052, 3.951, 6.783], [8.095, 9.594, 6.13], [8.754, 8.41, 8.695], [5.531, 3.974, 10.955], [3.881, 8.152, 11.206], [3.202, 2.607, 9.968], [2.573, 0.771, 6.099], [4.541, 2.48, 7.234], [5.128, 10.182, 6.264], [3.736, 6.536, 11.302], [9.864, 9.347, 17.242], [9.115, 8.068, 11.671], [7.792, 8.053, 12.637], [6.686, 4.844, 10.244], [0.052, 8.707, 12.01], [3.049, 5.126, 11.647], [3.819, 4.223, 12.792], [9.552, 6.484, 11.646], [2.347, 10.496, 7.535], [9.525, 1.898, 10.778], [4.578, 6.407, 8.014], [9.421, 3.402, 10.246], [0.087, 4.185, 11.015], [6.632, 6.337, 10.922], [0.806, 0.61, 12.221], [7.896, 7.128, 8.182], [5.435, 1.147, 6.946], [3.135, 2.264, 6.438], [9.962, 4.317, 7.226], [9.706, 3.394, 15.61], [4.354, 2.448, 8.84], [2.32, 7.533, 7.924], [6.473, 6.124, 6.255], [8.878, 5.3, 6.502], [1.109, 0.936, 5.418], [4.084, 8.514, 9.645], [0.96, 6.769, 8.399], [9.624, 3.639, 8.673], [4.681, 8.892, 7.149], [5.628, 5.337, 7.406], [1.886, 1.844, 9.407], [3.78, 10.468, 5.34], [8.564, 0.3, 12.617], [5.292, 8.416, 12.02], [1.062, 9.941, 9.835], [5.793, 5.663, 22.65], [7.048, 2.161, 24.231], [8.594, 3.884, 19.477], [6.007, 2.169, 20.553], [8.516, 5.665, 22.836], [5.794, 2.162, 22.649], [5.756, 0.412, 24.606], [3.523, 7.471, 19.175], [5.754, 7.418, 24.605], [2.172, 2.0, 18.852], [2.296, 9.157, 18.926], [9.881, 5.505, 18.925], [0.501, 3.914, 24.598], [9.632, 7.414, 23.124], [1.065, 5.746, 16.388], [9.901, 7.43, 20.812], [7.168, 3.924, 20.882], [3.517, 0.356, 19.206], [8.583, 0.496, 19.391], [7.05, 9.16, 24.231], [7.161, 0.456, 20.833], [3.268, 2.164, 22.845], [5.796, 9.159, 22.648], [9.63, 3.914, 23.123], [0.502, 0.413, 24.598], [7.147, 7.283, 20.765], [8.518, 9.163, 22.837], [4.629, 3.87, 21.002], [6.254, 0.143, 17.075], [4.38, 7.416, 23.136], [7.69, 9.126, 19.229], [8.197, 7.412, 24.654], [2.942, 3.914, 24.658], [4.654, 7.368, 20.978], [5.754, 3.916, 24.606], [1.952, 7.374, 20.684], [8.195, 3.914, 24.65], [1.793, 9.162, 24.231], [9.914, 3.907, 21.009], [0.5, 7.413, 24.598], [3.843, 0.248, 17.142], [9.996, 2.234, 18.946], [5.952, 5.612, 20.528], [4.691, 2.217, 19.014], [0.846, 2.122, 20.488], [0.544, 5.658, 22.642], [7.42, 5.56, 18.904], [1.794, 5.661, 24.23], [7.049, 5.664, 24.231], [1.968, 0.396, 20.755], [4.66, 0.455, 20.971], [7.554, 0.976, 15.261], [9.631, 0.414, 23.125], [3.266, 9.166, 22.845], [2.942, 0.414, 24.66], [3.266, 5.665, 22.844], [0.541, 2.162, 22.643], [8.197, 0.412, 24.653], [4.382, 0.414, 23.137], [9.907, 0.463, 20.972], [8.55, 7.268, 19.271], [0.93, 9.18, 20.485], [6.134, 9.125, 20.588], [4.382, 3.916, 23.134], [4.806, 9.135, 19.138], [3.444, 3.8, 19.157], [4.542, 5.564, 19.077], [0.543, 9.159, 22.643], [8.514, 2.163, 22.837], [1.795, 2.163, 24.23], [2.94, 7.414, 24.659], [0.78, 5.704, 20.44], [9.349, 5.669, 16.328], [1.322, 2.763, 14.767], [2.462, 4.789, 14.785], [7.478, 5.232, 15.059], [3.882, 7.469, 17.142], [5.479, 6.194, 15.883], [5.006, 10.489, 16.418], [10.198, 9.574, 18.863], [6.0, 6.335, 13.546], [1.912, 3.959, 20.501], [4.246, 6.855, 15.953], [7.477, 2.217, 19.015], [10.5, 2.902, 14.586], [2.639, 4.184, 17.228], [4.898, 10.007, 15.162], [2.739, 9.066, 15.844], [1.841, 5.325, 17.388], [7.447, 0.4, 16.444], [5.856, 2.37, 13.159], [0.931, 2.021, 16.925], [6.478, 0.036, 13.486], [0.589, 9.804, 16.348], [3.379, 6.905, 14.925], [1.971, 5.926, 18.657], [9.814, 2.514, 13.394], [7.716, 3.032, 14.422], [6.342, 5.923, 14.848]]}, "structure_after_r2SCAN": {"cell_angstrom": [10.5, 10.5, 30.0], "elements": "O O Si O O O O O O O Si O O O Si Si O O Si Si O O Si Si O O Si O Si Si O Si Si Si Si Si O Si Si O Si O Si O O O O O Si O O O O O O Si O O O O O O O Si O O Si O O O O O O Hf Hf Hf O O O Hf O O O O O Hf O O O Hf Hf Hf O O O Hf O O O O O Hf O O O O O O O Hf O O O O Hf O Hf O O Hf Hf O O O Hf O O O O O Hf O Hf Hf Hf Hf O Hf O O O Hf O Hf Ca O Ca O O O B O O O B O B O O Ca B B O Ca Ca O O O O Ca B", "tags": "101000101101001011110110100000111000111111111010111100001000001000010111221122212111221111121222212112122121221211111212211122222221111211122221111111111111111111111111111", "positions_angstrom": [[8.592, 8.675, 10.254], [10.096, 2.97, 6.264], [1.212, 9.712, 11.423], [10.276, 7.886, 8.387], [8.275, 9.634, 7.743], [0.673, 5.413, 7.505], [8.018, 4.059, 10.679], [6.567, 9.819, 5.598], [1.098, 6.371, 9.964], [9.198, 7.696, 16.951], [7.968, 6.648, 6.612], [2.683, 9.058, 11.775], [10.433, 0.871, 7.808], [6.603, 4.826, 8.605], [6.446, 7.183, 12.231], [10.237, 1.318, 6.253], [2.822, 4.179, 10.29], [8.606, -0.116, 16.906], [9.744, 1.165, 12.171], [0.392, 5.699, 11.257], [8.426, 7.992, 5.757], [3.83, 2.001, 11.3], [4.856, 3.031, 12.076], [3.906, 7.888, 8.163], [1.625, 5.552, 12.342], [9.047, 0.356, 5.629], [1.273, 0.52, 8.639], [5.052, 3.951, 6.783], [8.095, 9.594, 6.13], [8.754, 8.41, 8.695], [5.514, 3.96, 10.905], [3.898, 8.136, 11.188], [3.176, 2.613, 9.938], [2.573, 0.771, 6.099], [4.541, 2.48, 7.234], [5.128, 10.182, 6.264], [3.73, 6.526, 11.249], [9.834, 9.197, 16.947], [9.134, 8.099, 11.675], [7.795, 8.039, 12.617], [6.686, 4.828, 10.232], [0.116, 8.658, 11.985], [3.043, 5.124, 11.605], [3.821, 4.196, 12.722], [9.548, 6.492, 11.646], [2.347, 10.496, 7.535], [9.501, 1.849, 10.681], [4.578, 6.407, 8.014], [9.405, 3.378, 10.236], [0.054, 4.162, 11.03], [6.644, 6.336, 10.857], [0.81, 0.597, 12.143], [7.896, 7.128, 8.182], [5.435, 1.147, 6.946], [3.135, 2.264, 6.438], [9.962, 4.317, 7.226], [9.672, 3.23, 15.491], [4.354, 2.448, 8.84], [2.32, 7.533, 7.924], [6.473, 6.124, 6.255], [8.878, 5.3, 6.502], [1.109, 0.936, 5.418], [4.099, 8.524, 9.634], [0.96, 6.769, 8.399], [9.624, 3.639, 8.673], [4.681, 8.892, 7.149], [5.628, 5.337, 7.406], [1.859, 1.859, 9.381], [3.78, 10.468, 5.34], [8.607, 0.107, 12.429], [5.319, 8.386, 11.977], [1.096, 9.91, 9.804], [5.804, 5.491, 22.341], [7.059, 1.989, 23.922], [8.59, 3.707, 19.177], [6.009, 1.992, 20.244], [8.527, 5.493, 22.528], [5.805, 1.989, 22.34], [5.767, 0.24, 24.297], [3.506, 7.308, 18.918], [5.765, 7.246, 24.297], [2.169, 1.836, 18.542], [2.278, 8.984, 18.632], [9.874, 5.336, 18.619], [0.512, 3.741, 24.289], [9.644, 7.241, 22.815], [1.075, 5.654, 16.119], [9.905, 7.275, 20.489], [7.171, 3.748, 20.574], [3.511, 0.177, 18.913], [8.58, 0.327, 19.106], [7.061, 8.988, 23.922], [7.167, 0.287, 20.539], [3.28, 1.992, 22.536], [5.808, 8.986, 22.339], [9.642, 3.741, 22.814], [0.513, 0.24, 24.29], [7.154, 7.106, 20.468], [8.529, 8.99, 22.528], [4.633, 3.686, 20.68], [6.204, -0.084, 16.803], [4.391, 7.244, 22.827], [7.687, 8.954, 18.937], [8.209, 7.239, 24.345], [2.954, 3.741, 24.349], [4.672, 7.199, 20.676], [5.766, 3.743, 24.297], [1.956, 7.217, 20.435], [8.206, 3.741, 24.341], [1.804, 8.99, 23.922], [9.919, 3.734, 20.693], [0.512, 7.241, 24.29], [3.791, 0.06, 16.83], [9.993, 2.051, 18.647], [5.953, 5.44, 20.218], [4.694, 2.031, 18.695], [0.847, 1.957, 20.186], [0.555, 5.485, 22.333], [7.409, 5.387, 18.603], [1.805, 5.489, 23.921], [7.061, 5.491, 23.922], [1.976, 0.235, 20.449], [4.668, 0.285, 20.66], [7.489, 0.849, 15.036], [9.642, 0.242, 22.816], [3.277, 8.994, 22.536], [2.953, 0.242, 24.352], [3.278, 5.493, 22.535], [0.552, 1.989, 22.334], [8.208, 0.24, 24.344], [4.393, 0.242, 22.828], [9.917, 0.288, 20.668], [8.533, 7.098, 18.982], [0.926, 9.017, 20.189], [6.132, 8.955, 20.286], [4.394, 3.743, 22.825], [4.795, 8.966, 18.843], [3.451, 3.611, 18.866], [4.518, 5.398, 18.788], [0.554, 8.986, 22.334], [8.525, 1.99, 22.528], [1.806, 1.99, 23.921], [2.952, 7.241, 24.35], [0.78, 5.55, 20.147], [9.381, 5.514, 16.155], [1.263, 2.64, 14.556], [2.452, 4.616, 14.634], [7.491, 5.106, 14.936], [3.819, 7.333, 16.878], [5.493, 6.077, 15.752], [4.961, 10.292, 16.127], [10.197, 9.437, 18.549], [6.042, 6.253, 13.444], [1.911, 3.801, 20.181], [4.243, 6.709, 15.724], [7.47, 2.041, 18.706], [10.438, 2.781, 14.437], [2.652, 4.1, 16.963], [4.874, 9.832, 14.863], [2.696, 8.861, 15.57], [1.844, 5.23, 17.128], [7.39, 0.222, 16.195], [5.846, 2.297, 13.049], [0.883, 1.72, 16.665], [6.449, -0.063, 13.265], [0.543, 9.682, 16.038], [3.424, 6.728, 14.657], [1.931, 5.84, 18.381], [9.705, 2.407, 13.27], [7.659, 2.936, 14.337], [6.367, 5.814, 14.738]]}, "run_times": ["melt and quench of 2 cells with the learned potential PET-MAD, 64 runs (171 atoms): 2,069 to 6,524 s each on 4 vCPUs (AMD EPYC, Intel Xeon).", "r²SCAN relaxation, 128 runs (171 atoms): 123 to 849 s each on 16 vCPUs (AMD EPYC, Intel Xeon).", "HSE06 single point, 4 runs (171 atoms): 473 to 707 s each on 16 vCPUs (AMD EPYC)."]}